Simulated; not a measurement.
{"formula": "KAmO2(CO3)", "space_group": "P6_3/mmc", "property": "magnetic ground state among collinear orders", "method": {"name": "r²SCAN", "program": "dft", "known_error": "On compounds of Ce, Yb and the actinides in our tests, it told rightly whether a magnet has a net moment or is an antiferromagnet in 29 of 41, and gave moments to 30 of 43 that have no magnetic order."}, "notes": ["The moments are spins alone, and a site's is that within a sphere whose radius is about 0.4 of its atom's shortest bond.", "A label such as O1 counts that element's sites, in the structure's order.", "The values with spin–orbit coupling rest on a further run, with no atom moved and the spins started along c. All the others leave it out.", "Nearly all the compounds of Am from which the hull is built are copies of like elements' compounds, so a missing competing phase is likelier than usual.", "A partly filled 5f shell has several states in r²SCAN, and a calculation can end in one that is up to 0.1 eV per atom above the lowest, with another gap and another ranking of the magnetic orders. In our tests against measurement, r²SCAN bound trivalent americium too weakly, by about 0.8 eV for each Am atom, and tetravalent by 0.4. So it can make americium divalent where it really isn't.", "The moments on americium are the spins alone, without the orbital moment, which opposes the spin and is usually as large or larger. The real moments on americium, and their order, may be quite different, or they may vanish.", "r²SCAN puts the filled 5f levels of americium too high and the empty ones too low, so the real gap may be much wider than r²SCAN's, as it was by 1.5 to 2 eV in our tests of three dioxides.", "The ground state's two gaps alone don't show whether spin–orbit coupling has inverted the bands."], "caution": "Some of these results are doubtful; see the notes after them.", "structure": {"cell": {"a": 5.13, "c": 9.795}, "sites": [["K", "2a", 0, 0, 0], ["Am", "2c", "1/3", "2/3", 0.25], ["C", "2d", "1/3", "2/3", 0.75], ["O", "4f", "1/3", "2/3", 0.0666], ["O", "6h", 0.8113, 0.6226, 0.25]], "relaxed_in": "r²SCAN", "starting_structure": "a guess, made by putting other elements into another crystal's structure, with its cell estimated from like compounds, by learned potentials and a fit to DFT's volumes"}, "values": {"magnetic_order": "antiferromagnetic", "kind_of_order_is_decided_in_this_method": false, "net_moment_μB_per_formula_unit": 0.0, "site_moments_μB": {"Am": [3.43, -3.43], "O1": [0.2, -0.2]}, "with_spin_orbit": {"sizes_of_spin_moments_μB": {"Am": 3.28, "O": {"from": 0.01, "to": 0.17}}}, "without_it_on_the_same_k_points": {"sizes_of_spin_moments_μB": {"Am": 3.43, "O": {"from": 0.01, "to": 0.2}}}, "list_of_orders": [{"order": "spins opposed in 2/3 of the Am–Am pairs at 5.14 Å and 1/3 at 5.71 Å", "energy_meV_per_magnetic_atom": -6.0}, {"order": "spins opposed in 2/3 of the Am–Am pairs at 5.14 Å and half at 5.71 Å", "energy_meV_per_magnetic_atom": -6.0}, {"order": "spins opposed in 2/3 of the Am–Am pairs at 5.14 Å and 2/3 at 5.71 Å", "energy_meV_per_magnetic_atom": -5.8}, {"order": "parallel spins", "energy_meV_per_magnetic_atom": 0}, {"order": "the ground state's order (spins opposed in none of the Am–Am pairs at 5.14 Å and all at 5.71 Å)", "energy_meV_per_magnetic_atom": 0.2}]}, "ground_state": {"method": "r²SCAN", "program": "dft", "energy_above_hull_meV_per_atom": 20}, "notes_on_the_results": {"notes": ["By their coarse meshes of k-points, the list's energies can be several meV off.", "The magnetic order is undecided, since the lowest states are too close to rank with confidence. One of them has a net moment of 4.0 μB per formula unit, and the values are for another. Spins are parallel out to 5.13 Å, and opposed in all of the Am–Am pairs at 5.72 Å and in all at 7.69 Å. The spins form alternating (001) layers, 4.9 Å apart.", "This is the lowest state found from six collinear starts. The list's distances and energies, per Am, are from rougher runs with fewer k-points, on the structure to which parallel spins first relaxed. With the two compared states relaxed and with the full k-points, this state lies 0.1 meV per Am below parallel spins. The order that is lowest in the list has no final run to set against this one, so the pattern of the opposed spins is in doubt. The gap depends on the order: in r²SCAN and on the same k-points, another state, with a net moment of 4.0 μB per formula unit, has a gap that is 0.13 eV narrower. The list leaves out further states, from +0.2 up.", "Parallel spins gain 11.0 meV per Am by a distortion that changes the crystal's symmetry, to which an opposed order led, and the comparison allows for that. Much of that gain may come from another filling of the f orbitals, and not from the atoms' moves.", "A distortion to a lower symmetry strains the crystal by up to 0.8% and shifts atoms by up to 0.02 Å, which is averaged out in the structure that is given. Before that averaging, Am has 8 O (2 at 1.80 and 6 at 2.56 to 2.59 Å)."]}}